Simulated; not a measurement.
{"formula": "Ni2SiP", "space_group": "Pmmn", "property": "electric field gradients and quadrupole couplings", "method": {"name": "r²SCAN", "program": "our DFT code", "known_error": "In our tests on 74 crystals, 83 quadrupole couplings of various elements lay typically 10% from the measured ones, and within 25% four times in five, though small ones can be far off."}, "notes": ["The gradients are for atoms at rest. Vzz is the tensor's principal value of largest size. A coupling is the size of eQVzz/h, for the isotope's tabulated quadrupole moment Q (Stone, IAEA, INDC(NDS)-0833, 2021).", "The gradient at Ni is less sure than the known error says. In our repeats of gradients over 0.3 × 10²¹ V/m² that passed our other checks, our DFT code's and VASP's sizes differed by over a quarter at 17 of 48 sites of Ni and 12 of 44 of Ir, against 4% of all others."], "caution": "Some of these results are doubtful; see the notes after them.", "structure": {"origin_choice": 2, "cell": {"a": 3.465, "b": 4.799, "c": 5.951}, "sites": [["Ni", "4e", 0.25, 0.5007, 0.2373], ["Si", "2a", 0.25, 0.25, 0.5785], ["P", "2b", 0.25, 0.75, 0.9077]], "relaxed_in": "r²SCAN", "starting_structure": "a guess, made by putting other elements into another crystal's structure, and relaxing or resizing it with learned potentials"}, "values": {"sites": {"Ni": {"Vzz_1e21_V_per_m2": -2.96, "asymmetry": 0.13, "Vzz_axis": "towards a neighbouring Ni", "isotope": "61Ni", "quadrupole_coupling_size_MHz": 11.6, "highest_NQR_line_MHz": 5.81}, "Si": {"Vzz_1e21_V_per_m2": 2.13, "asymmetry": 0.15}, "P": {"Vzz_1e21_V_per_m2": 1.75, "asymmetry": 0.75}}}, "ground_state": {"method": "r²SCAN", "program": "our DFT code", "energy_above_hull_meV_per_atom": 59, "magnetic_order": "none"}, "notes_on_the_results": {"notes": ["Among the atoms of Ni, Vzz lies along 2 different directions.", "By Löwdin's projections, Ni's d orbitals hold 8.84 electrons, and dxy + dx²−y² − (dxz + dyz)/2 − dz² is +0.02, with z along the axis of Vzz. These counts move charge from anions to cations, so they compare only between sites with like neighbours, and to about 0.03 electron. A positive imbalance makes Vzz more positive, but uneven p orbitals, which aren't counted, often outweigh it.", "At Si and P, a coarser mesh of k-points may change the gradient by up to a quarter, or by 0.04 × 10²¹ V/m² where it is small.", "The remaining notes are on the crystal's structure and ground state.", "Another structure of this formula, one from the Materials Project in space group Pbca, lies 36 meV per atom below the crystal."]}, "run_times": {"this_property": ["Our DFT code, r²SCAN single point with electric field gradients, 2 runs (8 atoms): 14 s (1,872 k-points) and 36 s (4,080 k-points) on 16 vCPUs (Intel Xeon).", "Our DFT code, r²SCAN single point (8 atoms, 840 k-points): 43 s on 4 vCPUs (Intel Xeon).", "Together these used 16 vCPU-minutes."]}}